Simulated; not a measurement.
{"formula": "Cu2BeSiSe4", "space_group": "I-42m", "property": "point defect", "of": {"defect": "Mg on Cu's site"}, "method": {"name": "r²SCAN supercell at one k-point, searched from several starting structures in PBEsol, corrected for its size, and set against HSE06's band edges", "program": "VASP 6.6.1, with our DFT code for the band edges and the permittivity, and pydefect 0.10.1 for the correction"}, "notes": ["Charges from +1 to −1 were calculated, in a supercell of 48 atoms whose images lie 10.1 Å apart. There, at one mean-value k-point, away from Γ, VASP relaxed nine defect structures with PBEsol, and then, with r²SCAN, the best at each charge that the defect held. A relaxation stops, often at its first step in the second functional, once it is predicted to gain under 4 meV more in the first or 8 meV in the second, and that gain is counted. One that runs out of steps may have up to 50 meV left. The size correction (after Kumagai and Oba) uses a static permittivity of 9.5 to 10.0 by axis.", "The remaining notes are on the crystal's structure and ground state.", "Another structure of this formula, one from our own calculations in space group I-4, lies 34 meV per atom below the crystal.", "r²SCAN puts Cu's and Ag's filled d levels too high, so such a compound's gap is typically 0.6 to 1.1 eV too narrow, and can close."], "caution": "Some of these results are doubtful; see the notes after them.", "structure": {"cell": {"a": 5.312, "c": 11.176}, "sites": [["Cu", "4d", 0, 0.5, 0.25], ["Be", "2a", 0, 0, 0], ["Si", "2b", 0, 0, 0.5], ["Se", "8i", 0.247, 0.247, 0.1187]], "relaxed_in": "r²SCAN", "starting_structure": "a calculated one, made by putting other elements into a structure from the Materials Project or the Crystallography Open Database and relaxing it with the learned potential PET-OMat"}, "values": {"host_band_gap_eV": 1.7, "stable_charges": [1, 0, -1], "transition_levels": [{"charges": "+1/0", "above_valence_band_eV": 1.65, "below_conduction_band_eV": 0.05, "kind": "shallow donor"}, {"charges": "0/-1", "above_valence_band_eV": 1.66, "below_conduction_band_eV": 0.04}], "formation_energy_with_fermi_level_at_valence_band_top_eV": {"+1": 0.35, "0": 2.0, "-1": 3.67}, "formation_energy_with_fermi_level_in_mid_gap_eV": 1.21, "growth_for_these_energies": {"favours_the_defect": "most", "chemical_potentials_from_elements_at_0_K_eV": {"Mg": -2.38, "Cu": -0.02}, "in_equilibrium_with": ["the phases into which the crystal would decompose, in its place", "solid Cu₄Si from our own calculations", "solid Cu₃SiSe₄ from OQMD", "solid SiSe₂ (structure by analogy)", "solid Mg₂SiSe₄ from the Materials Project"]}}, "ground_state": {"method": "r²SCAN", "program": "our DFT code", "energy_above_hull_meV_per_atom": 37, "magnetic_order": "none"}, "notes_on_the_results": {"notes": ["Aligned by the mean electrostatic potential, HSE06's valence-band top lies 0.59 eV below r²SCAN's, and its conduction-band bottom 0.11 eV above r²SCAN's, whose gap is 1.00 eV with the supercell's settings. Unless it is said below, a deep level stays put while those edges move, so its depth changes by that edge's shift.", "The level (+1/0) is shallow: no deeper state of its electron was found by a search that began in PBEsol, and a hydrogen-like model with a calculated band mass of 0.37 free-electron masses binds it by roughly 0.053 eV.", "At a charge of +1, it has 4 Se at 2.48 Å, where Cu had 4 Se at 2.38 Å. At a charge of −1, it has 4 Se at 2.45 to 2.53 Å, where Cu had 4 Se at 2.38 Å.", "These energies put the crystal 37 meV per atom above its competing phases of other formulas, so it is taken as level with them, which narrows the chemical potentials' range or fixes them.", "The level (0/−1) lies so near the conduction-band bottom that the charge −1 may not be stable. Only the nearest neighbours are listed, so longer bonds may be left out."], "on_the_method": {"known_error": "Twenty donors' levels were 0.15 eV from measured ones on average, but the seven deeper than 0.1 eV were 0.4 off and the worst 1.4; formation energies were 0.5 eV off for Schottky and Frenkel pairs, nearly all in halides, and a like calculation of neutral oxygen vacancies was 0.8 eV off."}}, "run_times": {"this_property": ["Our DFT code, r²SCAN single point (8 atoms, 75 k-points): 9 s on 4 vCPUs (AMD EPYC).", "Our DFT code, HSE06 single point with band energies (8 atoms, 5×5×5 k-mesh, bands at 5 k-points): 1.8 min on 16 vCPUs (AMD EPYC).", "Our DFT code, r²SCAN single point with band energies (8 atoms, 147 k-points, bands at 4 k-points): 9 s on 4 vCPUs (AMD EPYC).", "Our DFT code, r²SCAN DFPT Γ-point phonons, permittivity and Born charges with their ground state (8 atoms, 147 k-points, 9×9×9 k-mesh for the density and further k-points of its own for the field's response): 55 s on 16 vCPUs (AMD EPYC).", "pydefect, finite-size charge corrections, 8 runs: 2 s each on 4 vCPUs (AMD EPYC), summing to 16 s.", "Its runs, timed or not, include those on the perfect crystal, and any on an element, but not those behind its hull of competing phases."]}}